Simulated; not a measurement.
{"formula": "OsSi", "space_group": "P2_13", "property": "the gap in a hybrid that is tuned to an exact condition in this crystal", "method": {"name": "an optimally tuned hybrid, starting from the crystal as relaxed in r²SCAN", "program": "Our DFT code; Quantum ESPRESSO 7.5 and the patched development version 8.0dev_s227 for the tuning; Wannier90 4.0.3", "run_in": "an optimally tuned hybrid", "in_general": "It is a PBE-based variant of Wing et al.'s hybrid (arXiv:2012.03278). Exact exchange has a share 1/ε∞ at long range. At short range it is tuned until removing an electron from a valence Wannier function costs its level's depth. Elements beyond Ni bring spin–orbit coupling. On 16 simple solids' measured cells, ours missed measured gaps by 0.13 eV on average, 0.4 at worst, allowing for omitted zero-point motion. Quantum ESPRESSO gives the energies, Wannier90 the function, pydefect the images' term and our DFT code the bands. Our own scripts find the share and the function's level and spread, and take spin–orbit coupling and off-mesh edges from a simpler hybrid."}, "notes": ["The crystal as relaxed in r²SCAN was calculated, with no atom moved, in a hybrid based on PBE whose share of exact exchange changes smoothly with the distance between electrons, from one value to another, and is half-way at 1.3 Å. That distance, set by a range parameter of 0.2 per bohr, is held fixed. Quantum ESPRESSO and Wannier90 tuned the share, and our DFT code gave the bands.", "None of the solids behind this hybrid's stated error has an element beyond Ba, so its error here may be larger."], "caution": "Some of these results are doubtful; see the notes after them.", "values": {"band_gap_by_the_optimally_tuned_hybrid_in_eV": null, "excess_of_the_least_direct_gap_over_the_band_gap_by_the_optimally_tuned_hybrid_in_eV": null, "tuned_share_of_exact_exchange_at_short_range_in_%": 8.3, "spread_of_the_Wannier_function_that_it's_tuned_on_in_Å²": 2.4}, "structure": {"cell": {"a": 4.758}, "sites": [["Os", "4a", 0.1264, 0.1264, 0.1264], ["Si", "4a", 0.4145, 0.4145, 0.4145]], "relaxed_in": "r²SCAN", "starting_structure": "a measured one from the Crystallography Open Database"}, "notes_on_the_results": {"notes": ["At long range the share is 4.8%, the inverse of the electronic permittivity, which by perturbation theory in r²SCAN is 21.0.", "The share at short range was tuned on a Wannier function of the topmost isolated valence bands (6 per formula unit), the one whose mean level was highest in a first trial. Its centre is 0.37 Å from Os, and its spread is 2.40 Å².", "In exact theory, taking an electron out of the highest filled level costs just that level's depth. A solid's bands are too spread out to show whether a hybrid obeys this, so it is asked of the function. In a cell of 64 atoms, with 0.10 eV added for the hole's periodic images, taking the electron out cost 0.06 eV more than the depth at a share of 6%, and 0.34 eV less than the depth at a share of 22%. A straight line through those gives the tuned share, 8.3%. An error of a tenth in the images' term would move that by 0.4 points.", "Band gap in the tuned hybrid, without spin–orbit coupling: 0.78 eV, indirect, from a point near k = (0.29, 0, 0) to a point near k = (0.4, 0.04, 0). At their nearest, the two edges' k-points lie 0.15 Å⁻¹ apart. The least direct gap is 0.83 eV, at a point near k = (0.35, 0, 0). Here k is in the reciprocal axes of the conventional cell.", "The gap with the coupling isn't given. With the coupling, r²SCAN's gap is 0.29 eV, but it may be one between inverted bands, which this hybrid would misjudge. In an ordinary gap the coupling makes about the same change in r²SCAN and in the hybrid, and that couldn't be shown here."]}, "run_times": {"this_calculation": ["Our DFT code, r²SCAN DFPT permittivity and Born charges with their ground state (8 atoms, 432 k-points, 432-point k-mesh for the field's response in a reduced basis): 51 s on 16 vCPUs (AMD EPYC).", "pydefect, image-charge correction: 2 s on 4 vCPUs (AMD EPYC).", "Our DFT code, PBE-based global hybrid single point (8 atoms, 128 k-points): 6 s on 16 vCPUs (AMD EPYC).", "Our DFT code, PBE-based global hybrid single point with band energies (8 atoms, 128 k-points, bands at 3 k-points): 16 s on 16 vCPUs (AMD EPYC).", "Our DFT code, range-separated hybrid single point (8 atoms, 128 k-points): 14 s on 16 vCPUs (AMD EPYC)."]}}